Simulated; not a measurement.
{"formula": "KNaBeF4", "space_group": "P2_1/m", "property": "effective masses", "method": {"name": "r²SCAN without spin–orbit coupling or phonons, as the bare bands' conductivity masses, averaged over each edge's carriers at 300 K", "program": "The DFT code and BoltzTraP2 26.3.1", "known_error": "We have no test on bands as narrow as its holes', whose masses depend strongly on the functional, and whose real carriers often hop as small polarons, while in our tests the electrons' masses of 12 semiconductors were 8% off HSE06's."}, "notes": ["A carrier's mass is the harmonic mean over directions.", "The distance to the next band is the least at one k-point, among the states within 0.1 eV of the edge.", "Values are capped at 50 mₑ. A heavier mass is only rough, and the interpolation's noise can make it far too light.", "Coordinates of k are in the reciprocal axes of the conventional cell.", "The remaining notes are on the crystal's structure and ground state.", "The gap of a halide in r²SCAN is typically 25 to 35% too narrow, by our tests."], "structure": {"cell": {"a": 4.829, "b": 5.434, "c": 7.073, "beta": 105.82}, "sites": [["K", "2e", 0.206, 0.25, 0.1025], ["Na", "2e", 0.8206, 0.25, 0.5078], ["Be", "2e", 0.3833, 0.25, 0.7062], ["F", "2e", 0.3332, 0.25, 0.4789], ["F", "2e", 0.7056, 0.25, 0.8097], ["F", "4f", 0.2309, 0.0178, 0.7545]], "relaxed_in": "r²SCAN", "starting_structure": "a calculated one from the Alexandria database"}, "values": {"electron_mass_mₑ": 0.59, "electron_masses_by_direction_mₑ": {"at 2° from c": 0.6, "across that direction": 0.58}, "electron_density_of_states_mass_mₑ": 0.58, "effective_density_of_conduction_states_at_300_K_per_cm3": 1.1e+19, "conduction_bottom_at": "Γ", "distance_to_the_next_conduction_band_eV": 2.86, "hole_mass_mₑ": 5.7, "hole_masses_by_direction_mₑ": {"along b": 3.0, "along a": 5.1, "normal to the ab plane": "over 50"}, "hole_density_of_states_mass_mₑ": 10, "effective_density_of_valence_states_at_300_K_per_cm3": 8.2e+20, "valence_top_at": "zone-boundary point k = (0.5, 0, 0)", "distance_to_the_next_valence_band_eV": 0.01}, "ground_state": {"method": "r²SCAN", "program": "dft", "energy_above_hull_meV_per_atom": 20, "magnetic_order": "none"}, "notes_on_the_results": {"notes": ["Holes, whose edge lies at the zone-boundary point k = (0.5, 0, 0): 3.04 mₑ along b, 5.08 along a and 240 normal to the ab plane, with a harmonic mean of 5.66. Their density-of-states mass, with all bands and valleys, is 10.2 mₑ. At the edge's own wavevector, the next band lies 0.02 eV lower. Among the states within 0.1 eV of the edge, that vertical distance falls to about 0.01 eV."]}, "run_times": {"this_property": ["r²SCAN single point with band energies, 5 runs (14 atoms, 60 k-points): from 7 s (bands at 320 k-points) to 15 s (bands at 283 k-points) on 16 vCPUs, summing to 52 s.", "r²SCAN single point with band energies (14 atoms, 60 k-points, bands at 1 k-point): 9 s on 4 vCPUs (Intel Xeon).", "BoltzTraP2, band interpolation and Boltzmann transport (14 atoms, 9 bands, 488 irreducible k-points): 8 s on 4 vCPUs (AMD EPYC).", "Together these used 15 vCPU-minutes."]}}